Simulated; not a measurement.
{"formula": "UAu2Sn", "space_group": "I4/mmm", "property": "altermagnetism and spin splitting", "method": {"name": "r²SCAN", "program": "dft", "known_error": "Its classing of a given order agreed with a second analysis for all 137 antiferromagnets in our tests, so it is as sure as the calculated order and structure."}, "notes": ["These values belong to the calculated collinear order, which may well not be the real one, and another order would have others.", "The values leave out spin–orbit coupling.", "The remaining notes are on the crystal's structure and ground state.", "A partly filled 5f shell has several states in r²SCAN, and a calculation can end in one that is up to 0.1 eV per atom above the lowest, with another gap and another ranking of the magnetic orders. In our tests, r²SCAN's volumes for metals with moments on uranium ran from 4% too small to 7% too large. An order of the 5f electrons can distort a crystal far more here than it really does: in our tests it strained a cubic one by 3.5%.", "The moments on uranium are the spins alone, without the orbital moment, which opposes the spin and is usually as large or larger. The real moments on uranium, and their order, may be quite different, and in many such metals they vanish.", "DFT can miss strong correlation in the 5f bands of uranium, so the real states at the Fermi level may be quite different.", "r²SCAN can give a metal moments that are too large, or that the real one lacks, and can choose the wrong order."], "caution": "The crystal's structure or ground state is in some doubt; see the notes after the results.", "values": {"is_altermagnet": false, "largest_spin_moment_within_a_sphere_μB": 2.48}, "structure": {"cell": {"a": 4.896, "c": 7.413}, "sites": [["U", "2a", 0, 0, 0], ["Au", "4d", 0, 0.5, 0.25], ["Sn", "2b", 0, 0, 0.5]], "relaxed_in": "r²SCAN", "starting_structure": "a measured one from the Crystallography Open Database"}, "ground_state": {"method": "r²SCAN", "program": "dft", "energy_above_hull_meV_per_atom": 0, "magnetic_order": "antiferromagnetic"}, "notes_on_the_results": {"notes": ["In the calculated order, spins are opposed in all of the U–U pairs at 4.90 Å and in half at 5.07 Å. The real crystal's pattern can be another.", "It isn't an altermagnet, since a translation takes one spin's atoms to the other's, which makes the two spins' bands the same at every k-point. None of the orders that were searched is one.", "The remaining notes are on the crystal's structure and ground state.", "Its volume ends 5% larger than in the measured structure from which it began, which is beyond the usual error.", "The crystal's relaxation began in space group Fm-3m with 4 atoms in the primitive cell, and didn't keep that symmetry."]}}